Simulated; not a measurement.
{"formula": "Ba5IrBi2", "space_group": "Pnma", "property": "relaxed structure and formation energy", "method": {"name": "r²SCAN+rVV10", "program": "dft"}, "notes": ["A learned potential took the relaxation's first steps, and DFT finished it. No distortion of lower symmetry was looked for, except any that an order of spins or orbitals brings, so the crystal may be unstable against one.", "The values with spin–orbit coupling rest on a further run, with no atom moved. All the others leave it out. In our tests on four compounds of Pb, formation energies lay 0.12 eV per atom below measured enthalpies on average without the coupling, and 0.03 below with it.", "The hull is built from a list of measured and predicted phases of these elements, in the same method. Most of those were relaxed by a learned potential and then loosely by DFT, which in a few left the potential's cell as it was.", "In our tests the cohesive energies of 22 transition metals missed by 0.4 eV per atom on average, and a compound carries its elements' errors in proportion.", "Without spin–orbit coupling, which lowers free atoms of Tl, Pb, Bi and Po, the cohesive energy is too high.", "The states at the Fermi level are averaged over about 0.1 eV.", "A label such as Ba1 counts that element's sites, in the structure's order.", "The formation energy is relative to bcc Ba, fcc Ir and rhombohedral Bi.", "Our list of phases has no other structure of this formula, so none was compared."], "structure": {"cell": {"a": 13.774, "b": 10.21, "c": 8.932}, "sites": [["Ba", "4c", 0.0027, 0.25, 0.0425], ["Ba", "4c", 0.1928, 0.25, 0.6246], ["Ba", "4c", 0.3015, 0.25, 0.1424], ["Ba", "8d", 0.0713, 0.5126, 0.3163], ["Ir", "4c", 0.0126, 0.25, 0.4405], ["Bi", "8d", 0.1702, 0.0053, 0.9244]], "relaxed_in": "r²SCAN+rVV10", "before_relaxation": {"source": "a guess, made by putting other elements into another crystal's structure, and relaxing or resizing it with learned potentials", "space_group": "Pnma", "cell": {"a": 13.933, "b": 10.171, "c": 8.952}, "sites": [["Ba", "4c", 0.0031, 0.25, 0.0475], ["Ba", "4c", 0.1924, 0.25, 0.6322], ["Ba", "4c", 0.3006, 0.25, 0.1501], ["Ba", "8d", 0.0707, 0.5187, 0.3203], ["Ir", "4c", 0.0061, 0.25, 0.4571], ["Bi", "8d", 0.1699, 0.0044, 0.932]]}}, "values": {"formation_energy_eV_per_atom": -0.864, "energy_above_hull_meV_per_atom": 0, "cohesive_energy_eV_per_atom": 3.84, "band_gap_eV": 0.0, "states_at_fermi_level_per_eV_per_atom": 0.2, "unenhanced_sommerfeld_coefficient_mJ_per_K2_per_mol_of_atoms": 0.47, "density_g_per_cm3": 6.86, "volume_Å3_per_atom": 39.25, "magnetic_order": "none", "formation_energy_with_spin_orbit_eV_per_atom": -0.84, "band_gap_with_spin_orbit_eV": 0.0, "states_at_fermi_level_with_spin_orbit_per_eV_per_atom": 0.2, "dimensions_of_bonding": 3, "is_polar": false, "nearest_neighbours_Å": {"Ba–Ir": 2.98, "Ba–Bi": 3.54}, "neighbours": {"Ba1": "4 Bi (2 at 3.54 and 2 at 3.56 Å), 1 Ir at 3.56 Å and 6 Ba at 3.75 to 4.21 Å", "Ba2": "1 Ir at 2.98 Å and 4 Bi at 3.68 Å", "Ba3": "1 Ir at 3.00 Å, 4 Bi at 3.65 Å and 4 Ba (1 at 3.95, 2 at 4.18 and 1 at 4.21 Å)", "Ba4": "2 Ir at 3.01 and 3.45 Å, 3 Bi (1 at 3.69, 1 at 3.76 and 1 at 3.96 Å) and 5 Ba at 3.75 to 4.19 Å", "Ir": "7 Ba (4 at 2.98 to 3.01 and 3 at 3.45 to 3.56 Å)", "Bi": "9 Ba at 3.54 to 3.96 Å"}, "lowest_mixture_of_other_formulas": [{"formula": "Ba5Bi3", "space_group": "P6_3/mcm", "share_of_atoms": 0.667, "formation_energy_eV_per_atom": -1.155, "structure_is_from": "the Materials Project"}, {"formula": "Ba8Ir7", "space_group": "P-6m2", "share_of_atoms": 0.239, "formation_energy_eV_per_atom": -0.282, "structure_is_from": "our own calculations"}, {"formula": "Ba6Ir", "space_group": "Pnma", "share_of_atoms": 0.094, "formation_energy_eV_per_atom": -0.159, "structure_is_from": "Alexandria"}], "energy_above_that_mixture_meV_per_atom": -12}, "notes_on_the_results": {"notes": ["The relaxed crystal is itself among the listed phases, one built by analogy with a form of Ba₅Bi₂As.", "No lower state came from starting with parallel or opposed spins."], "on_the_method": {"known_error": "On compounds with a large volume per atom in our tests, it missed measured formation enthalpies by 0.06 eV per atom and volumes by 1.7% on average. Its competing phases and elements may have used any of our builds. Put on one zero, their energies agreed within 0.13 meV per atom in nine of ten, but about one magnetic run in fifty ended in another state."}}, "run_times": {"relaxation_and_ground_state": ["The learned potential PET-MAD, first guess at the structure, which DFT may not use (32 atoms): 18 s on 4 vCPUs (AMD EPYC).", "r²SCAN+rVV10 single point, 13 runs: from 19 s (32 atoms, 36 k-points, light settings) to 9.4 min (64 atoms, 18 k-points, spin-polarised, light settings) on 16 vCPUs, summing to 20 min.", "r²SCAN+rVV10 relaxation, 2 runs (32 atoms): 49 s (36 k-points, 6 steps) and 64 s (72 k-points, 2 steps) on 16 vCPUs.", "r²SCAN+rVV10 single point with band energies (32 atoms, 36 k-points, bands at 72 k-points): 80 s on 16 vCPUs (Intel Xeon).", "r²SCAN+rVV10 single point with density of states (32 atoms, 24 k-points, 192-point k-mesh for the density of states): 45 s on 16 vCPUs (Intel Xeon).", "r²SCAN+rVV10+SOC single point with density of states (32 atoms, 24 k-points, 192-point k-mesh for the density of states): 52 min on 16 vCPUs (Intel Xeon).", "Together these used 20 vCPU-hours."]}}